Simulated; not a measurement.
{"formula": "Ag2Au3Zn4", "space_group": "C2/m", "property": "electric field gradients and quadrupole couplings", "method": {"name": "r²SCAN", "program": "dft", "known_error": "In our tests on 74 crystals, 83 quadrupole couplings of various elements lay typically 10% from the measured ones, and within 25% four times in five, though small ones can be far off."}, "notes": ["Spin–orbit coupling is left out, which can move the gradients at and beside Au. In our tests it moved some heavy elements' by next to nothing, and Bi's in Bi₂Se₃ by over half."], "caution": "Some of these results are doubtful; see the notes after them.", "values": {"sites": null}, "structure": {"cell": {"a": 7.642, "b": 4.474, "c": 8.335, "beta": 88.74}, "sites": [["Ag", "4i", 0.3322, 0, 0.7722], ["Au", "2a", 0, 0, 0], ["Au", "4i", 0.3327, 0, 0.4151], ["Zn", "4i", -0.0005, 0, 0.3347], ["Zn", "4i", 0.3338, 0, 0.0979]], "relaxed_in": "r²SCAN", "starting_structure": "a calculated one from the Alexandria database"}, "ground_state": {"method": "r²SCAN", "program": "dft", "energy_above_hull_meV_per_atom": 15, "magnetic_order": "none"}, "notes_on_the_results": {"notes": ["The gradients are for atoms at rest. Vzz is the tensor's principal value of largest size, in 10²¹ V/m², and η its asymmetry. C_Q is the size of eQVzz/h, for ¹⁹⁷Au, which has spin 3/2 and Q = +547 mb (Stone, IAEA, INDC(NDS)-0833, 2021). A site's number counts its element's sites in the structure's order. None is given as a value, since a gradient at Au didn't settle.", "At Au1, Vzz = +6.99 towards a neighbouring Zn and η = 0.13, so ¹⁹⁷Au has C_Q = 92.5 MHz and its NQR line at 46.4 MHz.", "The gradient at Au2 didn't settle, since its Vzz of about +0.92 changes by 0.56 on a coarser mesh of k-points.", "By Löwdin's projections, Au1's d orbitals hold 9.78 electrons, and dxy + dx²−y² − (dxz + dyz)/2 − dz² is −0.02, with z along the axis of Vzz. These counts move charge from anions to cations, so they compare only between sites with like neighbours, and to about 0.03 electron. A positive imbalance makes Vzz more positive, but uneven p orbitals, which aren't counted, often outweigh it.", "Vzz at other sites: Ag −1.45, Zn1 +2.97, Zn2 −0.95.", "At another element's site that isn't called unsure, a coarser mesh of k-points may change the gradient by up to a quarter, or by 0.04 × 10²¹ V/m² where it is small."]}, "run_times": {"this_property": ["r²SCAN single point with electric field gradients, 2 runs (9 atoms, 800 eV cutoff): 59 s (1,350 k-points) and 1.7 min (2,625 k-points) on 16 vCPUs (AMD EPYC).", "r²SCAN single point (9 atoms, 605 k-points): 17 s on 16 vCPUs (AMD EPYC).", "Together these used 47 vCPU-minutes."]}}